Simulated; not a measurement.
{"formula": "NaDySe2", "space_group": "R-3m", "property": "surface energy and band edges", "of": {"face": "(0 0 0 1)", "termination": "half a plane of Na, with Se at 1.83 Å beneath it as cut"}, "method": {"name": "r²SCAN+rVV10 on a slab, with HSE06 for the band edges that are marked so", "program": "our DFT code", "known_error": "In our tests on ten faces, ionisation energies were on average 0.4 eV off in HSE06 and 0.8 in r²SCAN, and up to 1.1 and 1.7 too low (MgO), and seven faces' affinities 0.3 and 0.4 eV off on average, and up to 0.9 and 1.2; the surface energy is untested."}, "notes": ["The cut leaves half of one plane on each side, and a face that ends in a whole plane can have very different values.", "The cut breaks 20.6 Na–Se (3.00 Å) bonds per nm², for the two new faces together.", "The band edges leave out the 4f levels of Dy, which may really lie in the gap and set the ionisation energy or the affinity.", "The slab is bare and stoichiometric. A learned potential (PET-OMat) chose its cut and starting positions, from which r²SCAN+rVV10 relaxed it, with its middle held. A reconstruction may have been missed.", "The remaining notes are on the crystal's structure and ground state.", "Dy is calculated as trivalent, with its 4f electrons held in the core, so their moment and levels are left out. Its PAW file is pslibrary's, regenerated with an added f projector that was set by agreement with VASP.", "The gap in r²SCAN+rVV10 is usually too narrow, but the 4f levels that are left out, above all Pr's and Tb's, can really lie inside a wide gap, and make the real one narrower still."], "structure": {"cell": {"a": 4.103, "c": 20.584}, "sites": [["Na", "3a", 0, 0, 0], ["Dy", "3b", 0, 0, 0.5], ["Se", "6c", 0, 0, 0.2442]], "relaxed_in": "r²SCAN+rVV10", "starting_structure": "a calculated one from the Materials Project", "slab": {"atoms": 24, "thickness_A": 20.6, "surface_cell": {"a": 4.1, "b": 7.11, "gamma": 90.0}}}, "values": {"surface_energy_J_per_m2": 0.61, "ionisation_energy_eV": 3.32, "electron_affinity_eV": 1.15, "ionisation_energy_hse06_eV": 3.58, "electron_affinity_hse06_eV": 0.97, "gap_at_face_eV": 2.17, "tensile_surface_stress_averaged_over_directions_N_per_m": -0.4, "outer_atoms_move_out_from_slab_middle_A": {"Na": -0.43}}, "ground_state": {"method": "r²SCAN+rVV10", "program": "our DFT code", "energy_above_hull_meV_per_atom": 0, "magnetic_order_without_4f_moments": "none"}, "run_times": {"this_property": ["The learned potential PET-OMat, first guess at the structure, which DFT may not use (4 atoms): 8 s on 4 vCPUs (AMD EPYC).", "The learned potential PET-OMat, screening and relaxations of candidate slabs, 3 runs (at most 128 atoms): from 22 s (1 face) to 3.0 min (13 faces) on 16 vCPUs (AMD EPYC), summing to 4.2 min.", "Our DFT code, r²SCAN+rVV10 relaxation in a fixed cell, 6 runs (cell with vacuum): from 11 s (16 atoms, 12 k-points, 5 steps) to 43 s (48 atoms, 6 k-points, 6 steps) on 16 vCPUs (AMD EPYC), summing to 2.1 min.", "Our DFT code, r²SCAN+rVV10 single point, 7 runs: from 6 s (8 atoms, 60 k-points) to 27 s (20 atoms, 15 k-points, cell with vacuum) on 4 vCPUs, summing to 1.9 min.", "Our DFT code, r²SCAN+rVV10 single point, 5 runs (cell with vacuum): from 11 s (32 atoms, 4 k-points) to 28 s (48 atoms, 9 k-points) on 16 vCPUs (AMD EPYC), summing to 82 s.", "Our DFT code, r²SCAN+rVV10 single point with band energies, 3 runs (cell with vacuum): from 26 s (28 atoms, 15 k-points, bands at 26 k-points) to 62 s (48 atoms, 9 k-points, bands at 20 k-points) on 16 vCPUs (AMD EPYC), summing to 1.9 min.", "Our DFT code, r²SCAN+rVV10 single point with band energies, 2 runs (4 atoms, bands at 1 k-point): 6 s (108 k-points) and 6 s (64 k-points) on 4 vCPUs (AMD EPYC).", "Our DFT code, HSE06 single point, 4 runs: from 13 s (4 atoms, 108 k-points) to 20 min (32 atoms, 4 k-points, cell with vacuum) on 16 vCPUs (AMD EPYC), summing to 26 min.", "Together these used 9.6 vCPU-hours.", "These runs were for 3 cuts of its faces together."]}}